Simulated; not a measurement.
{"title": "HF turning NH₂ into NH₃, on AlN(10-10), with one NH₂ on each top Al and one H on each top N", "sort": "an anion's removal by an acid", "process": "chemical etching, by neutral molecules or atoms in a vacuum, with no ions, light or solvent", "equation": "*Al + *NH₂ + HF(g) → *Al–F + NH₃(g)", "notation": "A star marks an atom that is bound to the rest of the solid, a dot a dangling bond, and (g) one molecule or atom in the gas.", "surface": "AlN(10-10), with one NH₂ on each top Al and one H on each top N.", "molecules": ["HF, hydrogen fluoride"], "series": [{"series": "A molecule parts over two of the surface's atoms (the proton's relay: none; the surface: AlN(10-10), with one NH₂ on each top Al and one H on each top N; the atoms to which its halves are drawn: Al and NH₂)", "what_changes": "the etchant", "here": "HF"}, {"series": "A molecule parts over two of the surface's atoms (the etchant: HF; the surface: AlN(10-10), with one NH₂ on each top Al and one H on each top N; the atoms to which its halves are drawn: Al and NH₂)", "what_changes": "the proton's relay", "here": "none"}, {"series": "A molecule parts over two of the surface's atoms (the etchant: HF; the proton's relay: none; the atoms to which its halves are drawn: a cation and NH₂)", "what_changes": "the surface and its site", "here": "AlN(10-10), with one NH₂ on each top Al and one H on each top N; Al and NH₂"}], "method": {"slab": "The slab was cut from the bulk crystal, with 4 bilayers and the same ending on its back. That and the lowest 2 bilayers are held. The best arrangements from annealing with the learned potential PET-MAD-S were at most 0.01 eV lower in DFT. For this record DFT relaxed all but the 72 held atoms of the slab's 144 (Al₄₈N₆₀H₃₆), in a periodic cell of 10.56 by 9.95 Å at 118° (0.93 nm²) that is 30 Å high. The cell's sides and the held atoms' places were set beforehand, with our DFT code, another plane-wave PAW code.", "dft": "Plane-wave PAW DFT in VASP 6.6.1, with a cutoff of 500 eV, the Γ point alone, Gaussian smearing of 0.01 eV and a dipole correction. Each gas is one molecule in a box, at the same cutoff. The PAW datasets are VASP's Al, F_GW_new, H_GW and N_GW_new, whose projectors are applied in real space on slabs. Structures were converged on r²SCAN+rVV10's own forces, to 0.03 eV/Å unless a doubt says otherwise, by our optimiser, in which a learned potential only chooses the next point. Each energy is then a single point from a fresh start, with its total moment held at a whole number. Where a closed shell on a slab had orbitals that polarise easily, or a narrow gap, a start with opposed moments was tried too, and a triplet if that won, if the gap was narrow or, in r²SCAN+rVV10, if one atom had filled and empty levels close together. A molecule with a small gap was tried at other total moments. Other methods began from r²SCAN+rVV10's moments, and on a slab kept an open shell's total. The lowest state is given, and that search can miss a lower one. The values in HSE06-D3(BJ), rev-vdW-DF2 and RPBE are such single points on r²SCAN+rVV10's structures, and not those methods' own minima or saddles. RPBE has no dispersion term, so can put a state that dispersion binds, as it does a large adsorbed molecule, far too high. Short launches in RPBE start each run, seed its spins, and print the charges of r²SCAN+rVV10's orbitals, which they then hold still. Their energies and forces, of which VASP can warn, aren't used. HSE06's exact exchange is on VASP's coarser grid (PRECFOCK = Fast), which by an estimate puts about 1% of such cases off by 0.02 to 0.05 eV, or over 10% of a small value.", "search": "Paths were searched with the potential PET-MAD (PET-MAD-S 1.6, learned from r²SCAN without spin), with D3(BJ) added. From 3 choices of reacting atoms it relaxed 175 poses with the bonds half made, tried to climb from 29 of them to saddles, and drove the bonds from 16 other starts, and found 42 paths, repeats included. The choices were of these sorts: over two bonded atoms; over two atoms that aren't bonded. 8 of the lowest paths were then tried in DFT. The record gives one that runs downhill from the gas if there is one, and otherwise the lowest, preferring those without side reactions. Each saddle has a negative curvature in DFT, and was followed down on both sides. A lower path, or another reaction altogether, may exist. Any barrier between the gas and the path's start wasn't searched for in DFT. Beside those counts, a second search from 38 new starts, with another learned potential, offered DFT two further paths. The path that is given came from it. The lowest product was also sought by a second search, from new starts.", "zero_point_terms": "They are harmonic, from the vibrations of 10 atoms at and around the reacting bonds, with all the others held. DFT's are from central differences of 0.03 Å, which soften the turning of an X–H, so that a free H₂'s or HF's reads up to about 200i cm⁻¹. "}, "known_errors": ["This sort of step hasn't been checked against measurements. Where 17 saddles from the same search were set against experiments, mostly for small molecules on silicon and metals, r²SCAN+rVV10's energy from the gas was off by 0.38 eV on average (70% of their mean size), and too low in 16. These checks, and any counts of repeated searches, are from calculations in our DFT code, another code. The quickest 26 of 28 steps that were searched afresh in both codes had the same sort of outcome, though in one a search found only a part of the path. Their r²SCAN+rVV10 barriers and other energies differed by a mean 0.018 eV (under 2%), and by at most 0.05 eV but for two reaction energies (0.13 and 0.28 eV), whose searches probably found different products. The other 2 weren't compared.", "In a random 44 steps with a whole barrier, a harder search from another seed moved that by a mean 0.04 eV (3%), and lowered no highest saddle by over 0.05 eV, but in two it found only a barrier 0.3 or 0.5 eV (5 or 48%) higher. Of eight with a partial or stray path, it lowered one by 1.05 eV (75% of those barriers' mean). Of 11 with no barrier, it gave a saddle in one. ", "Energies are electronic ones, extrapolated to no smearing, with no zero-point, thermal or entropy terms and no spin–orbit coupling. They hold for this slab and coverage, and the slab's size wasn't varied for this case."], "doubts": ["Some of these results are doubtful; see the notes after them."], "reacting_bonds": {"mechanism_searched": "The molecule's F goes to Al. Its H goes to NH₂, which leaves as NH₃.", "site_and_mechanism": "over two bonded atoms", "bonds_to_form": ["Al85–F145", "N97–H146"], "bonds_to_break": ["F145–H146"], "bonds_free_to_break_or_stay": ["N97–Al85"]}, "outcome": "One saddle was found on the path.", "values": [{"quantity": "barrier, for a later part of the step", "definition": "The energy of the saddle less that of the path's start.", "eV": {"r²SCAN+rVV10": 0.62, "HSE06-D3(BJ)": 0.62, "rev-vdW-DF2": 0.61, "RPBE": 0.64}, "agreement": "The slab's 3 methods with dispersion span 0.01 eV, or 2% of r²SCAN+rVV10's value.", "zero_point_term_to_add_eV": {"r²SCAN+rVV10": 0.01}}, {"quantity": "saddle's energy from the gas, for a later part of the step", "definition": "The energy of the saddle less that of the reactants apart. It's negative where the saddle lies below the gas's level.", "eV": {"r²SCAN+rVV10": -0.51, "HSE06-D3(BJ)": -0.41, "rev-vdW-DF2": -0.47, "RPBE": -0.04}, "agreement": "The slab's 3 methods with dispersion agree on the sign, and span 0.10 eV, or 20% of r²SCAN+rVV10's value. RPBE, without dispersion, has the same sign as r²SCAN+rVV10.", "zero_point_term_to_add_eV": {"r²SCAN+rVV10": 0.14}}, {"quantity": "reverse barrier, for a part of the step", "definition": "The energy of the saddle less that of the path's end.", "eV": {"r²SCAN+rVV10": 1.34, "HSE06-D3(BJ)": 1.29, "rev-vdW-DF2": 1.25, "RPBE": 1.48}, "agreement": "The slab's 3 methods with dispersion span 0.09 eV, or 7% of r²SCAN+rVV10's value.", "zero_point_term_to_add_eV": {"r²SCAN+rVV10": 0.03}}, {"quantity": "reaction energy", "definition": "The energy of the products apart less that of the reactants apart. It's negative where the step releases energy. The surface after was relaxed from this path's end, and may not be in its lowest form.", "eV": {"r²SCAN+rVV10": -1.44, "HSE06-D3(BJ)": -1.31, "rev-vdW-DF2": -1.37, "RPBE": -1.57}, "agreement": "The slab's 3 methods with dispersion agree on the sign, and span 0.13 eV, or 9% of r²SCAN+rVV10's value. RPBE, without dispersion, has the same sign as r²SCAN+rVV10.", "zero_point_term_to_add_eV": {"r²SCAN+rVV10": 0.04}}, {"quantity": "reaction energy before anything leaves", "definition": "The energy of the path's end less that of the reactants apart.", "eV": {"r²SCAN+rVV10": -1.85, "HSE06-D3(BJ)": -1.7, "rev-vdW-DF2": -1.72, "RPBE": -1.53}, "agreement": "The slab's 3 methods with dispersion agree on the sign, and span 0.15 eV, or 8% of r²SCAN+rVV10's value. RPBE, without dispersion, has the same sign as r²SCAN+rVV10.", "zero_point_term_to_add_eV": {"r²SCAN+rVV10": 0.11}}, {"quantity": "desorption energy of what leaves", "definition": "The energy of the products apart less that of the path's end. It includes the surface's relaxation afterwards, and no barrier to it was searched for.", "eV": {"r²SCAN+rVV10": 0.41, "HSE06-D3(BJ)": 0.39, "rev-vdW-DF2": 0.35, "RPBE": -0.04}, "agreement": "The slab's 3 methods with dispersion agree on the sign, and span 0.06 eV, or 15% of r²SCAN+rVV10's value. RPBE, without dispersion, has the opposite sign to r²SCAN+rVV10.", "zero_point_term_to_add_eV": {"r²SCAN+rVV10": -0.07}}], "rate_constants": {"about": "log₁₀ of rates in s⁻¹ over one saddle at one site, by harmonic transition-state theory. Each takes its method's energies, and r²SCAN+rVV10's quantum vibrations of the atoms that the zero-point terms cover, with those under 50 cm⁻¹ raised to that. The spread is that of the methods with dispersion. It isn't the whole error, since tunnelling, other paths, anharmonic motion and the other atoms' entropy are left out. None is given where a barrier is too low for the theory, or from a molecule that the method binds by under 3kT. They haven't been checked against measurements, and aren't rates of growth or etching.", "tables": [{"of": "From the gas over the saddle. It's for a free site and an ideal gas at 1 Torr, and holds while adsorbed molecules mostly desorb again. None is given where they would mostly fill the site. That saddle is only a later part's, and an earlier one may lie higher.", "rates": [{"celsius": 250, "log10_per_second": {"r²SCAN+rVV10": null, "HSE06-D3(BJ)": 5.0, "rev-vdW-DF2": null, "RPBE": 1.5}}, {"celsius": 600, "log10_per_second": {"r²SCAN+rVV10": 4.4, "HSE06-D3(BJ)": 3.8, "rev-vdW-DF2": 4.1, "RPBE": 1.7}, "spread_in_decades": 0.6}]}, {"of": "From the path's start over the saddle. The molecule can desorb instead, so this doesn't rank gases by how readily they react. That saddle is only a later part's, and an earlier one may lie higher.", "rates": [{"celsius": 25, "log10_per_second": {"r²SCAN+rVV10": 1.9, "HSE06-D3(BJ)": 1.8, "rev-vdW-DF2": 2.0, "RPBE": 1.5}, "spread_in_decades": 0.2}, {"celsius": 250, "log10_per_second": {"r²SCAN+rVV10": 6.5, "HSE06-D3(BJ)": 6.5, "rev-vdW-DF2": 6.6, "RPBE": 6.3}, "spread_in_decades": 0.1}, {"celsius": 600, "log10_per_second": {"r²SCAN+rVV10": 9.0, "HSE06-D3(BJ)": 9.0, "rev-vdW-DF2": 9.1, "RPBE": 8.9}, "spread_in_decades": 0.1}]}, {"of": "Backwards from the path's end over the saddle. The molecule can desorb instead, so this doesn't rank gases by how readily they react. That saddle is only a later part's, and an earlier one may lie higher.", "rates": [{"celsius": 25, "log10_per_second": {"r²SCAN+rVV10": -11.4, "HSE06-D3(BJ)": -10.6, "rev-vdW-DF2": -10.0, "RPBE": null}, "spread_in_decades": 1.4}, {"celsius": 250, "log10_per_second": {"r²SCAN+rVV10": -1.8, "HSE06-D3(BJ)": -1.3, "rev-vdW-DF2": -1.0, "RPBE": null}, "spread_in_decades": 0.8}, {"celsius": 600, "log10_per_second": {"r²SCAN+rVV10": 3.3, "HSE06-D3(BJ)": 3.6, "rev-vdW-DF2": 3.8, "RPBE": null}, "spread_in_decades": 0.5}]}]}, "notes": ["A separate search over sites and conformers found no product of this equation alone that lies more than 0.05 eV below this path's."], "states": {"about": "All of these are r²SCAN+rVV10's, unless a key names another method. An atom's number is its place in the cell, and a bonded neighbour is any atom within about 1.3 times the sum of the covalent radii, which at a saddle can be a mere contact. Energies count from the surface before the step, with any arriving gas far away. An imaginary wavenumber is from DFT's curvature along a direction that the optimiser's model gave, so its size is roughly a lower limit. Stiff vibrations are the harmonic ones above 1300 cm⁻¹, of the atoms around the reacting bonds alone. A slab's gap and edges are those of the whole thin slab at its k-points, surface states and underside included, so they aren't the material's own. Where a molecule has no bound empty level, its LUMO is a state of its box. The dipole is the whole cell's, and is positive where its positive end is on top. Bader's charges are from VASP's smooth valence density, in basins that critic2 found, and in tests lay up to 0.23 e from those of our DFT code (about 6% of Si's, and 10% of H's). ", "in_order": [{"state": "the surface before the step", "is": "a minimum", "lengths_Å": {"N97–Al85": 1.83}, "stiff_vibrations_per_cm": [1569, 3300, 3454, 3557], "bonded_neighbours_Å": {"Al85": "N97 1.83, N81 1.89, N91 1.90, N79 1.90", "N97": "H99 1.01, H98 1.02, Al85 1.83"}, "bader_charges_e": {"Al85": 2.42, "N97": -1.63}, "gap_eV": {"r²SCAN+rVV10": 4.14, "HSE06-D3(BJ)": 4.92}, "band_edges_from_the_vacuum_eV": {"r²SCAN+rVV10": {"highest_filled": -5.28, "lowest_empty": -1.13}, "HSE06-D3(BJ)": {"highest_filled": -5.92, "lowest_empty": -1.0}}, "dipole_e_Å": 0.0}, {"state": "the arriving gas", "is": "a molecule of HF", "lengths_Å": {"F145–H146": 0.92}, "stiff_vibrations_per_cm": [4055], "bonded_neighbours_Å": {"F145": "H146 0.92", "H146": "F145 0.92"}, "bader_charges_e": {"F145": -0.77, "H146": 0.77}, "homo_lumo_gap_eV": {"r²SCAN+rVV10": 9.72, "HSE06-D3(BJ)": 10.73}}, {"state": "the path's start", "is": "a minimum", "energy_eV": -1.13, "lengths_Å": {"Al85–F145": 3.64, "N97–H146": 1.08, "F145–H146": 1.47, "N97–Al85": 1.92}, "stiff_vibrations_per_cm": [1418, 1619, 1677, 2401, 3076, 3292, 3493], "bonded_neighbours_Å": {"Al85": "N79 1.87, N81 1.88, N91 1.89, N97 1.92", "N97": "H99 1.02, H98 1.04, H146 1.08, Al85 1.92", "F145": "none", "H146": "N97 1.08"}, "bader_charges_e": {"Al85": 2.42, "N97": -1.58, "F145": -0.83, "H146": 0.58, "sum over the atoms from the gas": -0.24}, "gap_eV": {"r²SCAN+rVV10": 3.97, "HSE06-D3(BJ)": 4.72}, "dipole_e_Å": -0.2}, {"state": "the saddle", "is": "a saddle", "energy_eV": -0.51, "lengths_Å": {"Al85–F145": 2.51, "N97–H146": 1.02, "F145–H146": 1.74, "N97–Al85": 1.99}, "angles_deg": {"H146–F145–Al85": 68, "N97–Al85–F145": 64, "F145–H146–N97": 121, "Al85–N97–H146": 104}, "stiff_vibrations_per_cm": [1306, 1573, 1684, 2833, 3264, 3347, 3497], "bonded_neighbours_Å": {"Al85": "N79 1.90, N91 1.91, N81 1.92, N97 1.99", "N97": "H99 1.02, H146 1.02, H98 1.05, Al85 1.99", "F145": "none", "H146": "N97 1.02"}, "bader_charges_e": {"Al85": 2.43, "N97": -1.52, "F145": -0.85, "H146": 0.53}, "gap_eV": {"r²SCAN+rVV10": 4.0, "HSE06-D3(BJ)": 4.74}, "dipole_e_Å": 0.04}, {"state": "the path's end", "is": "a minimum", "energy_eV": -1.85, "lengths_Å": {"Al85–F145": 1.7, "N97–H146": 1.02, "F145–H146": 3.83, "N97–Al85": 3.7}, "stiff_vibrations_per_cm": [1641, 1668, 3322, 3392, 3506, 3554], "bonded_neighbours_Å": {"Al85": "F145 1.70, N81 1.87, N79 1.87, N91 1.89", "N97": "H146 1.02, H98 1.02, H99 1.02", "F145": "Al85 1.70", "H146": "N97 1.02"}, "bader_charges_e": {"Al85": 2.44, "N97": -1.28, "F145": -0.87, "H146": 0.41}, "gap_eV": {"r²SCAN+rVV10": 4.05, "HSE06-D3(BJ)": 4.8}, "dipole_e_Å": 0.03}, {"state": "the surface after the step", "is": "a minimum", "lengths_Å": {"Al85–F145": 1.69}, "stiff_vibrations_per_cm": [3288], "bonded_neighbours_Å": {"Al85": "F145 1.69, N81 1.87, N79 1.87, N91 1.88", "F145": "Al85 1.69"}, "bader_charges_e": {"Al85": 2.44, "F145": -0.87}, "gap_eV": {"r²SCAN+rVV10": 4.18, "HSE06-D3(BJ)": 4.92}, "band_edges_from_the_vacuum_eV": {"r²SCAN+rVV10": {"highest_filled": -5.56, "lowest_empty": -1.38}, "HSE06-D3(BJ)": {"highest_filled": -6.24, "lowest_empty": -1.32}}, "dipole_e_Å": -0.15}, {"state": "the leaving gas", "is": "a molecule of NH₃", "lengths_Å": {"N97–H146": 1.01}, "stiff_vibrations_per_cm": [1664, 1666, 3451, 3572, 3575], "bonded_neighbours_Å": {"N97": "H99 1.01, H98 1.01, H146 1.01", "H146": "N97 1.01"}, "bader_charges_e": {"N97": -1.23, "H146": 0.42}, "homo_lumo_gap_eV": {"r²SCAN+rVV10": 6.21, "HSE06-D3(BJ)": 6.76}}]}, "structures": {"about": "Positions in Å of the reacting groups and the atoms that hold them, with the vacuum along +z. The minima and saddles are r²SCAN+rVV10's. The slab is periodic in its plane, so two bonded atoms may be printed a cell apart.", "the path's start": "N79 -3.23 6.05 16.61; N81 -0.50 7.53 16.62; Al85 -2.15 7.30 17.49; N91 -3.03 8.97 17.43; N97 -1.81 6.97 19.35; H98 -0.87 7.35 19.59; H99 -2.51 7.39 19.94; F145 -1.93 4.45 19.75; H146 -1.83 5.91 19.60", "the saddle": "N79 -3.22 6.08 16.66; N81 -0.52 7.51 16.69; Al85 -2.17 7.32 17.65; N91 -3.06 8.99 17.36; N97 -1.92 7.81 19.56; H98 -0.91 8.08 19.69; H99 -2.51 8.56 19.92; F145 -1.97 5.40 19.25; H146 -2.07 6.94 20.07", "the path's end": "N79 -3.24 6.06 16.60; N81 -0.49 7.52 16.59; Al85 -2.13 7.29 17.46; N91 -3.02 8.96 17.44; N97 -2.09 9.36 20.52; H98 -2.32 8.38 20.67; H99 -1.11 9.37 20.23; F145 -1.84 6.82 19.07; H146 -2.14 9.82 21.42"}, "notes_on_the_results": {"doubts": ["At the path's start F145–H146 parted already. No saddle was located for that, and one may lie higher."]}, "run_times": ["search for the step's paths with the learned potential PET-MAD and D3(BJ) (146 atoms): 4,581 s on 16 vCPUs (AMD EPYC).", "starts for a second search with the learned potential PET-MAD and D3(BJ) (146 atoms): 494 s on 8 vCPUs (AMD EPYC).", "searches for saddles and their ends with a learned potential, and not DFT (146 atoms): 44 s on one shared H100.", "single points on a second search's paths with the learned potential PET-MAD and D3(BJ) (146 atoms): 287 s on 4 vCPUs (AMD EPYC).", "r²SCAN+rVV10 relaxation in VASP, with the learned potential PET-MAD choosing the steps, 6 runs (142 to 144 atoms): 191 to 446 s each on 32 vCPUs (AMD EPYC, Intel Xeon).", "r²SCAN+rVV10 single point in VASP, after a rough start in RPBE, 9 runs (142 to 146 atoms): 226 to 291 s each on 32 vCPUs (AMD EPYC, Intel Xeon).", "r²SCAN+rVV10 relaxation of a molecule in VASP, with the learned potential PET-MAD choosing the steps, 3 runs (2 to 4 atoms): 79 to 112 s each on 8 vCPUs (AMD EPYC).", "r²SCAN+rVV10 single point of a molecule in VASP, after a rough start in RPBE, 3 runs (2 to 4 atoms): 94 to 98 s each on 8 vCPUs (AMD EPYC, Intel Xeon).", "r²SCAN+rVV10 search for saddles and their ends in VASP, with the learned potential PET-MAD choosing the steps (146 atoms): 9,285 s on 32 vCPUs (AMD EPYC).", "search for the lowest product with the learned potential PET-MAD and D3(BJ) (146 atoms): 508 s on 16 vCPUs (AMD EPYC).", "first guesses at the step's saddles with the learned potential PET-MAD and D3(BJ) (146 atoms): 329 s on 16 vCPUs (Intel Xeon).", "relaxations with a learned potential, and not DFT (142 atoms): 28 s on one shared H100.", "relaxations with the learned potential PET-MAD and D3(BJ) (142 atoms): 52 s on 8 vCPUs (Intel Xeon).", "rev-vdW-DF2 single point of a molecule in VASP, after a rough start in RPBE, 2 runs (2 to 4 atoms): 34 to 41 s each on 8 vCPUs (AMD EPYC).", "RPBE single point of a molecule in VASP, after a rough start in RPBE, 2 runs (2 to 4 atoms): 20 to 21 s each on 8 vCPUs (AMD EPYC).", "HSE06-D3(BJ) single point of a molecule in VASP, after a rough start in RPBE, 2 runs (2 to 4 atoms): 30 to 33 s each on 8 vCPUs (AMD EPYC).", "rev-vdW-DF2 single point in VASP, after a rough start in RPBE, 5 runs (142 to 146 atoms): 143 to 223 s each on 16 vCPUs (AMD EPYC, Intel Xeon).", "RPBE single point in VASP, after a rough start in RPBE, 5 runs (142 to 146 atoms): 121 to 141 s each on 16 vCPUs (AMD EPYC).", "HSE06-D3(BJ) single point in VASP, after a rough start in RPBE, 5 runs (142 to 146 atoms): 293 to 434 s each on 32 vCPUs (AMD EPYC, Intel Xeon).", "r²SCAN+rVV10 force constants by finite differences in VASP, 5 runs (142 to 146 atoms): 1,934 to 4,886 s each on 32 vCPUs (AMD EPYC).", "r²SCAN+rVV10 force constants by finite differences in VASP, 2 runs (2 to 4 atoms): 263 to 646 s each on 8 vCPUs (AMD EPYC)."]}